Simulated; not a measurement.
{"formula": "Co2IrO6", "space_group": "P4_2/mnm", "property": "relaxed structure and formation energy", "method": {"name": "r²SCAN+U (U = 2.3 eV on Co)", "program": "Our DFT code, and our DFT code for spin–orbit coupling, in r²SCAN's locally collinear form", "known_error": "On oxides and halides with a U in our tests, it missed measured formation enthalpies by 0.03 eV per atom and volumes by 1% on average. Its competing phases and elements may have used any of our builds. Put on one zero, their energies agreed within 0.13 meV per atom in nine of ten, but about one magnetic run in fifty ended in another state."}, "notes": ["A learned potential took the relaxation's first steps, and DFT finished it. No distortion of lower symmetry was looked for, except any that an order of spins or orbitals brings, so the crystal may be unstable against one.", "The values with spin–orbit coupling rest on a further run, with no atom moved and the spins started along c. All the others leave it out. In our tests on six compounds, our DFT code and VASP differed by 0.01 eV per atom on average in the coupling's effect on the formation energy.", "The hull is built from a list of measured and predicted phases of these elements, in the same method. Most of those were relaxed by a learned potential and then loosely by DFT, which in a few left the potential's cell as it was.", "The energies of the metals with a U, and of O₂, F₂ and Cl₂, each have a shift that is fitted to measured formation enthalpies.", "A label such as O1 counts that element's sites, in the structure's order.", "The formation energy is relative to Co's fitted energy, fcc Ir and O₂'s fitted energy.", "Our list of phases has no other structure of this formula, so none was compared.", "Its gap is called direct or indirect in the zone of the magnetic cell, which is twice as large as the crystal's primitive cell and folds its bands.", "r²SCAN+U can choose the wrong magnetic order, or give one to a crystal that really has none."], "caution": "Some of these results are doubtful; see the notes after them.", "values": {"formation_energy_eV_per_atom": -1.037, "energy_above_hull_meV_per_atom": 7, "band_gap_eV": 0.12, "gap_is_direct": false, "least_direct_gap_eV": 0.27, "density_g_per_cm3": 8.05, "volume_Å3_per_atom": 9.3, "magnetic_order": "antiferromagnetic", "kind_of_order_is_decided_in_this_method": true, "net_moment_μB_per_formula_unit": 0.0, "formation_energy_with_spin_orbit_eV_per_atom": -1.05, "band_gap_with_spin_orbit_eV": 0.15, "dimensions_of_bonding": 3, "is_polar": false, "nearest_neighbours_Å": {"Co–O": 1.87, "Ir–O": 1.89}, "neighbours": {"Co": "6 O (2 at 1.87, 2 at 1.88 and 2 at 1.89 Å) [CoO₆ octahedron, angles 78 to 101°]", "Ir": "6 O (2 at 1.89 and 4 at 1.93 Å) [IrO₆ octahedron, angles 78 to 102°]", "O1": "2 Co at 1.89 Å and 1 Ir at 1.89 Å", "O2": "2 Co at 1.87 and 1.88 Å and 1 Ir at 1.93 Å"}, "shortest_distances_of_other_pairs_Å": {"Co–Co": 2.92, "Co–Ir": 2.95}, "lowest_mixture_of_other_formulas": [{"formula": "CoIrO4", "space_group": "I4_1md", "share_of_atoms": 0.667, "formation_energy_eV_per_atom": -1.057, "structure_is_from": "Alexandria"}, {"formula": "Co3O4", "space_group": "Fd-3m", "share_of_atoms": 0.259, "formation_energy_eV_per_atom": -1.309, "structure_is_from": "the Materials Project"}, {"formula": "O2", "share_of_atoms": 0.074}], "energy_above_that_mixture_meV_per_atom": 7}, "structure": {"cell": {"a": 4.359, "c": 8.816}, "sites": [["Co", "4e", 0, 0, 0.3341], ["Ir", "2a", 0, 0, 0], ["O", "4f", 0.3063, 0.3063, 0], ["O", "8j", 0.3038, 0.3038, 0.3296]], "relaxed_in": "r²SCAN+U (U = 2.3 eV on Co)", "before_relaxation": {"source": "a calculated one from the Alexandria database", "space_group": "P4_2/mnm", "cell": {"a": 4.425, "c": 9.235}, "sites": [["Co", "4e", 0, 0, 0.3344], ["Ir", "2a", 0, 0, 0], ["O", "4f", 0.3016, 0.3016, 0], ["O", "8j", 0.3019, 0.3019, 0.3334]]}}, "notes_on_the_results": {"notes": ["Through its 6 O, Co shares edges with 1 Co and 1 Ir, and corners with 4 Co (Co–O–Co 131°) and 4 Ir. Through its 6 O, Ir shares edges with 2 Co, and corners with 8 Co.", "The relaxed crystal is itself among the listed phases, one from Alexandria.", "Occupations of the d shells' natural orbitals, out of 1 for each spin, with U = 2.3 eV on Co: Co, majority 0.99, 0.98, 0.97, 0.36, 0.33 and minority 0.99, 0.96, 0.94, 0.38, 0.33.", "Spin–orbit coupling changes the gap by at most a third, and on average narrows the direct gaps by under a third of the least one, so the bands are taken not to be inverted by it.", "Where a spin is spread over several atoms, as here, the gap in r²SCAN+U was mostly from a tenth to nearly all of HSE06's in our tests.", "Spin–orbit coupling takes its largest spin moment from 0.26 to 0.17 μB.", "That build's U acts on slightly different orbitals, and its runs started from the ground state's moments, but not from its filling of the orbitals. The two runs' gaps are 0.15 eV with the coupling and 0.13 eV without it. The gap with the coupling is given as it stands, so its difference from the ground state's own gap includes the change of PAW data.", "With spin–orbit coupling, Ir's spin density can point many ways within each atom, and r²SCAN has no unique form for that. The run with it takes the locally collinear form, which follows the spin's direction at each point. The gap and Ir's spin can depend strongly on that choice, and on the code. The projected form, which is our DFT code's default and takes only the spin along one axis, tends to give narrower gaps, and the multicollinear form wider ones. None is known to be the most accurate. We haven't tested this form's energies or densities of states against another code."]}, "run_times": {"relaxation_and_ground_state": ["The learned potential PET-OMat, first guess at the structure, which DFT may not use (18 atoms): 11 s on 4 vCPUs (AMD EPYC).", "Our DFT code, r²SCAN+U single point, 4 runs (18 atoms, spin-polarised): from 37 s (64 k-points) to 54 s (200 k-points, light settings) on 4 vCPUs (AMD EPYC), summing to 3.1 min.", "Our DFT code, r²SCAN+U single point (18 atoms, 192 k-points, spin-polarised, light settings): 22 s on 16 vCPUs (AMD EPYC).", "Our DFT code, r²SCAN+U search for the lowest filling of the orbitals (18 atoms, 16 k-points, spin-polarised, light settings): 4.4 min on 4 vCPUs (AMD EPYC).", "Our DFT code, r²SCAN+U single point, 14 runs (18 atoms): from 11 s (144 k-points, light settings) to 2.3 min (192 k-points, spin-polarised, light settings) on 4 vCPUs (AMD EPYC), summing to 7.9 min.", "Our DFT code, r²SCAN+U single point, 15 runs (spin-polarised): from 15 s (18 atoms, 486 k-points) to 99 s (36 atoms, 96 k-points, light settings) on 16 vCPUs (AMD EPYC), summing to 7.3 min.", "Our DFT code, r²SCAN+U relaxation, 8 runs: from 13 s (18 atoms, 216 k-points, 6 steps) to 53 s (36 atoms, 256 k-points, spin-polarised, 2 steps) on 16 vCPUs (AMD EPYC), summing to 4.5 min.", "Our DFT code, r²SCAN+U single point with band energies, 3 runs (36 atoms, 256 k-points, spin-polarised): from 29 s (bands at 10 k-points) to 65 s (bands at 58 k-points) on 16 vCPUs (AMD EPYC), summing to 2.6 min.", "Our DFT code, r²SCAN+U single point with band energies (36 atoms, 32 k-points, bands at 12 k-points, spin-polarised): 21 s on 16 vCPUs (Intel Xeon).", "Our DFT code, r²SCAN+U+SOC single point with band energies (36 atoms, 32 k-points, bands at 12 k-points, with a search for the band edges over many further k-points): 14 min on 16 vCPUs (Intel Xeon).", "Together these used 8.8 vCPU-hours."]}}